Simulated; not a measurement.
{"formula": "LaZnAsO", "space_group": "P4/nmm", "property": "point defect", "of": {"defect": "Zr on La's site"}, "method": {"name": "r²SCAN supercell at one k-point, searched from several starting structures in PBEsol, relaxed in VASP, given its energies by single points in our DFT code, corrected for its size, and set against HSE06's band edges", "program": "VASP 6.6.1 for the supercells' structures, with our DFT code for their energies, our DFT code for the band edges and the permittivity, and pydefect 0.10.1 for the correction", "known_error": "Twenty donors' levels were 0.15 eV from measured ones on average, but the seven deeper than 0.1 eV were 0.4 off and the worst 1.4; formation energies were 0.5 eV off for Schottky and Frenkel pairs, nearly all in halides, and a like calculation of neutral oxygen vacancies was 0.8 eV off. All those tests but the oxygen vacancies' had VASP's energies for the supercells, and not our DFT code's. The cells weren't relaxed again in our DFT code, which would usually change the energies only slightly."}, "notes": ["Charges from +1 to −1 were calculated, in a supercell of 64 atoms whose images lie 11.6 Å apart. There, at one mean-value k-point, away from Γ, VASP relaxed eight defect structures with PBEsol, and then, with r²SCAN, the best at each charge that the defect held. A relaxation stops, often at its first step in the second functional, once it is predicted to gain under 4 meV more in the first or 8 meV in the second, and that gain is counted. One that runs out of steps may have up to 50 meV left. The size correction (after Kumagai and Oba) uses a static permittivity of 20 to 26 by axis.", "Only the nearest neighbours are listed, so longer bonds may be left out."], "caution": "Some of these results are doubtful; see the notes after them.", "structure": {"origin_choice": 2, "cell": {"a": 4.09, "c": 9.109}, "sites": [["La", "2c", 0.25, 0.25, 0.3662], ["Zn", "2a", 0.75, 0.25, 0], ["As", "2c", 0.25, 0.25, 0.8314], ["O", "2b", 0.75, 0.25, 0.5]], "relaxed_in": "r²SCAN", "starting_structure": "a calculated one from the Materials Project"}, "values": {"host_band_gap_eV": 1.31, "stable_charges": [1, 0], "further_charges_may_be_stable": true, "transition_levels": [{"charges": "+1/0", "above_valence_band_eV": 1.3, "below_conduction_band_eV": 0.01, "kind": "shallow donor"}], "formation_energy_with_fermi_level_at_valence_band_top_eV": {"+1": -0.19, "0": 1.11}, "formation_energy_with_fermi_level_in_mid_gap_eV": 0.46, "growth_for_these_energies": {"favours_the_defect": "most", "chemical_potentials_from_elements_at_0_K_eV": {"Zr": -2.04, "La": -3.1}, "in_equilibrium_with": ["solid LaZn₃As₃ (structure by analogy)", "solid ZrAs from the Materials Project", "solid LaZn₁₃ from the Materials Project", "solid ZrO₂ from the Materials Project"]}}, "ground_state": {"method": "r²SCAN", "program": "our DFT code", "energy_above_hull_meV_per_atom": 0, "magnetic_order": "none"}, "notes_on_the_results": {"notes": ["Aligned by the mean electrostatic potential, HSE06's valence-band top lies 0.22 eV below r²SCAN's, and its conduction-band bottom 0.21 eV above r²SCAN's, whose gap is 0.88 eV with the supercell's settings. Unless it is said below, a deep level stays put while those edges move, so its depth changes by that edge's shift.", "The formation energies and levels are from single points in our DFT code with r²SCAN, at the same k-point, on the structures that VASP relaxed: the perfect cell's and the defect's at charges of +1 and 0. The elements' energies are our DFT code's too, as the chemical potentials are. The structures, the spins, the orbitals that decide which states count and the band masses are VASP's. So are r²SCAN's own gap and band edges above.", "The level (+1/0) is shallow: no deeper state of its electron was found by a search that began in PBEsol, and a hydrogen-like model with a calculated band mass of 0.25 free-electron masses binds it by under 0.01 eV.", "At a charge of +1, it has 4 O at 2.06 Å, where La had 4 O at 2.38 Å, and lies 0.4 Å off the site.", "Where Zr has a partly filled d or f shell, its levels are less sure, since r²SCAN misplaces such a shell. At a charge of −1 the extra electrons spread widely from each of the search's usual starting structures that settled in PBEsol, whose conduction band lies too low. So three distorted starting structures were relaxed again at a k-point where that band lies 0.68 eV higher. None gave a settled structure with those electrons localised in the gap. A DX centre isn't ruled out.", "O₂ is taken as no richer than at 1000 K and 1 bar, and all else is at 0 K. With the Fermi level less than 0.19 eV above the valence-band top its energy is below zero, so it would form until it had pushed the Fermi level back.", "The remaining notes are on the crystal's structure and ground state.", "At its size, the gap in r²SCAN is typically 20 to 40% too narrow, by our tests, and can be under half the real one."]}, "run_times": {"this_property": ["Our DFT code, r²SCAN single point, 4 runs: from 7 s (8 atoms, 64 k-points) to 2.6 min (64 atoms, 1 k-point, spin-polarised) on 4 vCPUs, summing to 5.3 min.", "Our DFT code, HSE06 single point with band energies (8 atoms, 147 k-points, bands at 3 k-points): 74 s on 16 vCPUs (AMD EPYC).", "Our DFT code, r²SCAN single point with band energies (8 atoms, 128 k-points, bands at 4 k-points): 8 s on 4 vCPUs (AMD EPYC).", "Our DFT code, r²SCAN DFPT Γ-point phonons, permittivity and Born charges with their ground state (8 atoms, 144 k-points, 1,152-point k-mesh for the density and further k-points of its own for the field's response): 57 s on 16 vCPUs (AMD EPYC).", "pydefect, finite-size charge corrections, 8 runs: 2 to 3 s each on 4 vCPUs (AMD EPYC), summing to 18 s.", "Its runs, timed or not, include those on the perfect crystal, and any on an element, but not those behind its hull of competing phases."]}}